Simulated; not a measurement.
{"formula": "C4O2SCl4", "space_group": "C2/c", "property": "spin–orbit splittings at the band edges", "method": {"name": "r²SCAN with spin–orbit coupling", "program": "dft", "known_error": "In our tests on 11 semiconductors with no atom heavier than tellurium, r²SCAN's split-off energies were typically 5% under the measured ones (in Carrier and Wei, arXiv:cond-mat/0403409), while its gaps are usually too narrow, and its spin splittings have had only one test against measurement (Sakano et al., arXiv:1205.3005)."}, "notes": ["The bands, and so the gap, were made self-consistent with spin–orbit coupling, with no atom moved.", "The crystal has an inversion, which with time reversal keeps every level twofold, so no band's spins are split.", "Coordinates of k are in the reciprocal axes of the conventional cell.", "The remaining notes are on the crystal's structure and ground state.", "In a crystal of molecules, the gap in r²SCAN+rVV10 was typically 35 to 45% narrower than by G₀W₀ in our tests."], "values": {"r²SCAN_gap_without_the_coupling_eV": 2.23, "r²SCAN_gap_with_the_coupling_eV": 2.23, "valence_top_at": "zone-boundary point k = (0.5, 0.5, 0)", "conduction_bottom_at": "Γ", "valence_spin_splitting_meV": 0, "valence_spin_splitting_coefficient_α_eV_Å": 0, "conduction_spin_splitting_meV": 0, "conduction_spin_splitting_coefficient_α_eV_Å": 0}, "structure": {"cell": {"a": 18.113, "b": 7.782, "c": 11.605, "beta": 92.98}, "sites": [["C", "8f", 0.0972, 0.2269, 0.0377], ["C", "8f", 0.099, 0.0545, 0.0401], ["C", "8f", 0.1417, 0.0239, 0.4487], ["C", "8f", 0.1693, 0.0901, 0.8755], ["O", "8f", 0.0865, 0.368, 0.8318], ["O", "8f", 0.2055, 0.4054, 0.9433], ["S", "8f", 0.1418, 0.3011, 0.9135], ["Cl", "8f", 0.0522, 0.3676, 0.1179], ["Cl", "8f", 0.0542, 0.0698, 0.6338], ["Cl", "8f", 0.1561, 0.2379, 0.4439], ["Cl", "8f", 0.2282, 0.0602, 0.7703]], "relaxed_in": "r²SCAN+rVV10", "starting_structure": "a measured one from the Crystallography Open Database"}, "ground_state": {"method": "r²SCAN+rVV10", "program": "dft", "energy_above_hull_meV_per_atom": 307, "magnetic_order": "none"}, "notes_on_the_results": {"notes": ["Without the coupling, neither edge is a threefold level that lies clear of the other bands, so no split-off energy is given."]}, "run_times": {"this_property": ["r²SCAN single point, 2 runs (44 atoms): 5 s (15 k-points) and 15 s (48 k-points) on 16 vCPUs (AMD EPYC).", "r²SCAN single point with band energies, 2 runs (44 atoms, 15 k-points): 14 s (bands at 36 k-points) and 18 s (bands at 50 k-points) on 16 vCPUs (AMD EPYC).", "r²SCAN+SOC single point with band energies (44 atoms, 15 k-points, with a search for the band edges over many further k-points): 31 s on 16 vCPUs (AMD EPYC).", "Together these used 22 vCPU-minutes."]}}